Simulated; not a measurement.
{"formula": "RbAgPtCl6", "space_group": "P312", "property": "Bader charges", "method": {"name": "r²SCAN+rVV10, with Bader's analysis of the density", "program": "our DFT code", "known_error": "In our tests on over 100 crystals, our DFT code's and VASP's mean charges of an element differed by 0.01 e in the median, and by about 0.3 e at most, in perchlorates, where our DFT code's match a calculation with all the electrons."}, "notes": ["A Bader charge is not an oxidation state: in a salt it's usually smaller, and in an alloy it also counts how the atoms share the space.", "Our own script averages the atoms' charges, and gives any maximum of the density on a bond between two like atoms of a non-metal or metalloid to those atoms.", "The values leave out spin–orbit coupling.", "The remaining notes are on the crystal's structure and ground state.", "r²SCAN+rVV10 puts Cu's and Ag's filled d levels too high, so such a compound's gap is typically 1 to 2 eV too narrow, and can close."], "values": {"mean_charges_e": {"Rb": 0.89, "Ag": 0.63, "Pt": 1.1, "Cl": -0.44}, "mean_basin_volumes_Å3": {"Rb": 28.6, "Ag": 20.1, "Pt": 14.2, "Cl": 30.9}}, "structure": {"cell": {"a": 6.709, "c": 6.82}, "sites": [["Rb", "1a", 0, 0, 0], ["Ag", "1d", "1/3", "2/3", 0.5], ["Pt", "1f", "2/3", "1/3", 0.5], ["Cl", "6l", 0.3892, 0.0446, 0.6976]], "relaxed_in": "r²SCAN+rVV10", "starting_structure": "a calculated one from the Alexandria database"}, "ground_state": {"method": "r²SCAN+rVV10", "program": "our DFT code", "energy_above_hull_meV_per_atom": 87, "magnetic_order": "none"}, "notes_on_the_results": {"notes": ["The basins leave out 7% of the cell, where the density is under 0.001 electrons per bohr³."]}, "run_times": {"this_property": ["Our DFT code, r²SCAN+rVV10 single point with Bader charges (9 atoms, 150 k-points): 33 s on 4 vCPUs (Intel Xeon)."]}}